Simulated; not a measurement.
{"formula": "Ba6Ag5Ga", "space_group": "Immm", "property": "optical response and colour of a metal", "method": {"name": "r²SCAN", "program": "dft", "known_error": "In our tests on 21 metals, its reflectance near 633 nm missed the measured one by 4 percentage points in the median, but by 19 to 28 in copper, TiN and AuAl₂, and in an earlier test by 38 in VN."}, "notes": ["The spectrum is that of independent particles, without local fields or spin–orbit coupling. The free electrons' damping isn't calculated, but taken as 0.1 eV. The transitions between bands are smeared by 0.1 eV, and their lifetimes, which would smooth peaks and dips, are left out.", "A reflectance is a flat surface's at normal incidence, and the colour is that of its mirror reflection in daylight. They and ε are means over polarisations. The film is free-standing and has that mean ε, and the sunlight is AM1.5G. The sphere is far smaller than the wavelength, and a value for a range is a mean over photon energy. The dip is the lowest clear local minimum from 390 to 750 nm, and its place is only rough.", "r²SCAN puts the filled d bands of Ag too high, so any transitions from them begin too low, in a true metal by some tenths of an eV.", "The lowest plasmon is taken as the first energy at which ε₁ rises through zero with an ε₂ under 2, or under 5 if that zero is sharp. The strongest peak of energy loss can lie far higher."], "values": {"unscreened_plasma_energy_of_free_electrons_eV": 2.91, "least_unscreened_plasma_energy_over_polarisations_eV": 2.59, "polarisation_of_plasmon_and_onset": "along a", "lowest_plasmon_eV": 6.67, "interband_onset_eV": null, "reflectance_percent": {"450 nm": 50, "550 nm": 36, "633 nm": 29, "650 nm": 31}, "permittivity_at_633_nm": {"ε1": 1.4, "ε2": 5.8}, "dip_in_reflectance": {"wavelength_nm": 620, "reflectance_percent": 28}, "interband_ε2": {"0.5 eV": 85, "0.75 eV": 27, "1 eV": 12, "1.25 eV": 10, "1.5 eV": 8.5, "2 eV": 5.9, "3 eV": 8.1, "5 eV": 4.4}, "colour_CIELAB": {"L*": 66, "a*": -2, "b*": -16, "C*": 16}, "sunlight_absorbed_by_an_opaque_piece_percent": 47, "daylight_through_a_10_nm_film_percent": 44, "width_of_hyperbolic_range_eV": 0.0, "absorption_of_a_small_sphere_in_water_um2_per_um3": {"400 to 700 nm": 24, "700 to 1350 nm": 14}, "mean_interband_ε2_from_800_to_2500_nm": 23}, "structure": {"cell": {"a": 5.758, "b": 8.221, "c": 17.269}, "sites": [["Ba", "4g", 0, 0.2542, 0], ["Ba", "8l", 0, 0.2477, 0.3358], ["Ag", "2b", 0, 0.5, 0.5], ["Ag", "4i", 0, 0, 0.1676], ["Ag", "4j", 0.5, 0, 0.3337], ["Ga", "2c", 0.5, 0.5, 0]], "relaxed_in": "r²SCAN", "starting_structure": "a calculated one from the Alexandria database"}, "ground_state": {"method": "r²SCAN", "program": "dft", "energy_above_hull_meV_per_atom": 49, "magnetic_order": "none"}, "notes_on_the_results": {"notes": ["The free electrons' plasma energy is 2.91 eV (3.3 along a, 2.8 along b and 2.6 along c). The plasmon is given for light polarised along a, where the crystal conducts best. That polarisation's ε₁ first rises through zero at 1.87 eV, but with an ε₂ of 5.7 that is too damped to count as a plasmon. The lowest zero that is sharp, or has little loss, is the plasmon at 6.67 eV. By axis, the lowest plasmons are: 6.67 eV (a zero at 1.87 eV is too damped) along a, 6.65 eV (a zero at 1.88 eV is too damped) along b and 6.70 eV (a zero at 1.88 eV is too damped) along c.", "Up to 8 eV, the mean ε₂ of the transitions between bands has local peaks of 13 at 2.6 eV, 4.6 at 4.9 eV and 2.1 at 7.0 eV. For light polarised along a, the ε₂ of the transitions between bands is already over 1 at 0.3 eV, the lowest energy that is looked at, so no onset is given. A clear window, in which it stays under 1 just above the plasmon, is looked for only where the plasmon lies under 5 eV.", "Between 0.5 and 5 eV, a small sphere of it in water absorbs with its most prominent peak at 3.56 eV, where its cross-section for each volume is 84 μm² per μm³ and ε is −2.3 + 4.0i for the polarisation that absorbs most. The sphere's plasmon needs ε₁ near −3.5 and a small ε₂.", "From 4.50 eV to 4.59 eV, ε₁ is negative for one polarisation and positive for another. But to count as hyperbolic it has to be larger in size than ε₂ in both, and no such range is 0.05 eV wide. Within that stretch it comes nearest at 4.54 eV, where ε is −0.22 + 3.3i along a, 0.19 + 3.4i along b and −0.02 + 3.3i along c."]}, "run_times": {"this_property": ["r²SCAN single point with independent-particle optics (12 atoms, 144 k-points, 225 bands, k·p interpolation between the k-points): 4.2 min on 4 vCPUs (Intel Xeon)."]}}